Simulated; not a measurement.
{"formula": "SiC", "space_group": "P6_3mc", "property": "point defect", "of": {"defect": "Li on Si's site", "site": ["Si", "2a", 0, 0, 0]}, "method": {"name": "HSE06 supercell at one k-point, with the atoms relaxed from where r²SCAN left them after a search in PBEsol, and corrected for its size, with r²SCAN's changes of energy in a larger supercell of 184 atoms", "program": "VASP 6.6.1, with our DFT code for the band gap and the permittivities, and pydefect 0.10.1 for the correction", "known_error": "This sort of defect wasn't checked systematically, but donors' levels deeper than 0.1 eV were 0.3 eV from measured ones on average, and anion vacancies' 0.5 eV; those tests had no larger supercell and no relaxation in the hybrid. This method failed a later check on impurities of many sorts, though it would have passed without the cases in Ge. It missed 11 of 52 measured levels, and we allowed at most a fifth. With each missed one put at a band edge, it was off by 17% of the gap on average, and a guess of mid-gap by 24%. That leaves out 54 more, which it hadn't settled or hadn't been run for. Of the 33 in hosts other than Ge it missed 2, and was off by 9%, against that guess's 24%."}, "notes": ["Each charge's spin was chosen at a k-point that splits degenerate levels, and in PBEsol unless another came close there, so a higher one may be the true one. Only the nearest neighbours are listed, so longer bonds may be left out. An element's sites are numbered in the order in which the structure lists them.", "The remaining notes are on the crystal's structure and ground state.", "A crystal with this formula and space group has been made, but this one began from another, predicted structure, and needn't have the same arrangement of atoms.", "The gap in r²SCAN is typically 20 to 30% too narrow, by our tests."], "caution": "Some of these results are doubtful; see the notes after them.", "structure": {"cell": {"a": 3.078, "c": 10.076}, "sites": [["Si", "2a", 0, 0, 0], ["Si", "2b", "1/3", "2/3", 0.2501], ["C", "2a", 0, 0, 0.1874], ["C", "2b", "1/3", "2/3", 0.4381]], "relaxed_in": "r²SCAN", "starting_structure": "a calculated one from the Alexandria database"}, "values": {"host_band_gap_eV": 3.14, "stable_charges": [1, 0, -1, -2, -3], "transition_levels": [{"charges": "+1/0", "above_valence_band_eV": 0.28, "below_conduction_band_eV": 2.87}, {"charges": "0/-1", "above_valence_band_eV": 1.13, "below_conduction_band_eV": 2.01}, {"charges": "-1/-2", "above_valence_band_eV": 1.56, "below_conduction_band_eV": 1.59}, {"charges": "-2/-3", "above_valence_band_eV": 2.06, "below_conduction_band_eV": 1.08}], "capture_of_a_carrier": {"charge_before": -1, "captures": "electron", "zero_phonon_line_eV": 1.59, "relaxation_energy_eV": 0.3, "mean_phonon_energy_meV": 68, "huang_rhys_factor": 4.4, "classical_barrier_to_nonradiative_capture_eV": 1.4, "emission_peak_if_radiative_eV": 1.29, "emission_width_at_300_K_eV": 0.36}}, "ground_state": {"method": "r²SCAN", "program": "our DFT code", "energy_above_hull_meV_per_atom": 0, "magnetic_order": "none"}, "notes_on_the_results": {"notes": ["Charges from +1 to −3 were calculated, in a supercell of 96 atoms whose images lie 10.1 Å apart. There, at one mean-value k-point, away from Γ, VASP relaxed 41 defect structures with PBEsol, and then, with r²SCAN, the best at each charge that the defect held. A relaxation stops, often at its first step in the second functional, once it is predicted to gain under 4 meV more in the first or 8 meV in the second, and that gain is counted. One that runs out of steps may have up to 50 meV left. The size correction (after Kumagai and Oba) uses a static permittivity of 9.8 to 10.4 by axis. Each of two sites of Si had its own search through the charges. The numbers here are for the site Si1, on which the defect costs least in r²SCAN, to within 0.05 eV, at a charge of 0.", "VASP then relaxed the perfect cell and six of the defect's structures in HSE06, on the same lattice. The perfect cell's atoms hardly moved. The valence-band top is the perfect cell's highest level, moved by r²SCAN's step from its k-point to the true top, and the gap of 3.1 eV is HSE06's by our DFT code.", "The study in r²SCAN doesn't give +1 as a stable charge. In the hybrid, our test of the orbitals doesn't show the last carriers there to be the band's own. They may still lie largely on the host's atoms, so that charge is less sure.", "With r²SCAN, VASP also relaxed the states that are stable or nearly so in a larger supercell, of 184 atoms whose images lie 13.0 Å apart, and corrected them likewise. That changed their energies by −0.02 eV at +1, −0.02 eV at 0, −0.01 eV at −1, −0.06 eV at −2 and −0.13 eV at −3. HSE06 wasn't run in that cell, and its energies at those charges are given the same changes.", "As the Fermi level rises through the gap, the defect's charge goes from +1 to 0, then −1, then −2, then −3. (+1/0) lies 0.28 eV above the valence-band top and 2.87 eV below the conduction-band bottom. (0/−1) lies 1.13 eV above the valence-band top and 2.01 eV below the conduction-band bottom. (−1/−2) lies 1.56 eV above the valence-band top and 1.59 eV below the conduction-band bottom. (−2/−3) lies 2.06 eV above the valence-band top and 1.08 eV below the conduction-band bottom.", "Counting from the valence-band top, the study from r²SCAN's energies, in the same gap, has (0/−1) at 1.30 eV; (−1/−2) at 1.76 eV; (−2/−3) at 2.21 eV.", "At a charge of −3, it has 4 C at 2.05 Å, where Si had 4 C at 1.88 Å. At a charge of −2, with one unpaired electron and 57% of the atoms' spin on one C, it has 4 C at 2.01 to 2.21 Å, where Si had 4 C at 1.88 Å. At a charge of −1, with two unpaired electrons and 55% of the atoms' spin on two C, it has 4 C at 1.97 to 2.14 Å, where Si had 4 C at 1.88 Å. At a charge of 0, with three unpaired electrons and 65% of the atoms' spin on four C, it has 4 C at 2.08 to 2.11 Å, where Si had 4 C at 1.88 Å. At a charge of +1, with two unpaired electrons and 67% of the atoms' spin on four C, it has 4 C at 2.09 to 2.17 Å, where Si had 4 C at 1.88 Å.", "The defect's own relaxation in HSE06 gained 0.01 eV at +1, 0.00 eV at 0, 0.01 eV at −1, 0.06 eV at −2 and 0.01 eV at −3.", "At a charge of −1 the defect can capture an electron from the conduction-band bottom, which frees 1.59 eV. The atoms then move, by 0.8 amu^½ Å in mass-weighted distance, and give 0.30 eV to phonons, so the emission peaks at 1.29 eV. Of that relaxation, 0.09 eV is the correction for the cell's size, mostly for the ions' polarisation beyond it. The motion and its forces are only those within the cell. By the forces that set off that motion, the phonons' mean energy is 68 meV, and so the Huang–Rhys factor is 4.4. That makes the band 0.33 eV wide at half its height in the cold, and 0.36 eV at 300 K. The two states' parabolas cross 1.4 eV up, which is the classical barrier to capture without light. Any error in HSE06's gap passes into these energies. Stiff modes rule the phonons' mean energy, so the Huang–Rhys factor is a lower bound. In our one test, HSE06 put the emission of C in GaN 0.6 eV too low.", "The levels on the other site are only for information, and are from r²SCAN's energies in the first supercell, counted from HSE06's valence-band top. On Si2 it costs as much in mid-gap, and has (0/−1) at 1.31 eV; (−1/−2) at 1.81 eV; (−2/−3) at 2.36 eV, though not all of that is settled.", "HSE06 often makes so wide a gap too narrow, by a few tenths of an eV or, in the widest, by over 2 eV, so levels may lie further from one edge or both than is given, and one just inside the true gap may be missed.", "The functionals r²SCAN, HSE06 and DD-RSH-CAM agree that this defect can turn negative (an acceptor level), but not on whether it can also turn positive (a donor level): in r²SCAN it is stable at a charge of 0, −1, −2 and −3; in HSE06 and DD-RSH-CAM at +1, 0, −1, −2 and −3. A level counts here however deep it is, and needn't dope the crystal. Further charges may be stable in r²SCAN. Of the levels that can be compared, (−1/−2) differs most: r²SCAN, HSE06 and DD-RSH-CAM put it 56%, 50% and 52% of the way up their gaps, and differ by 6% of the gap. These results aren't independent: each hybrid starts from r²SCAN's structures and spins and tries no other charge, and r²SCAN takes HSE06's band edges.", "Across a series of dopants on Si's site in this crystal, r²SCAN, HSE06 and DD-RSH-CAM agree on the trend of the levels that all three give as values. Among 8 dopants, 39 pairs of those levels have the same charges and lie at least 5% of the gap apart in some functional, and all three put 39 of these pairs in the same order. That leaves out any level that one of them doesn't settle, on which they may agree less. On whether a dopant can turn positive, negative, both or neither anywhere in the gap, they agree for 6 of the 8 whose stable charges all three give."]}, "run_times": {"this_property": ["Our DFT code, r²SCAN single point (8 atoms, 192 k-points): 10 s on 4 vCPUs (Intel Xeon).", "Our DFT code, HSE06 single point with band energies (8 atoms, 192 k-points, bands at 2 k-points): 10 s on 16 vCPUs (Intel Xeon).", "Our DFT code, r²SCAN single point with band energies (8 atoms, 300 k-points, bands at 4 k-points): 7 s on 4 vCPUs (Intel Xeon).", "Our DFT code, r²SCAN DFPT Γ-point phonons, permittivity and Born charges with their ground state (8 atoms, 192 k-points, further k-points of its own for the field's response): 13 s on 16 vCPUs (Intel Xeon).", "pydefect, finite-size charge corrections, 67 runs: 1 to 7 s each on 4 vCPUs (AMD EPYC), summing to 2.9 min.", "Its runs, timed or not, include those on the perfect crystal, and the semilocal search for the defect's structures."]}}